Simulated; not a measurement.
{"material": "amorphous La₇₀Al₁₅Zr₁₀Hf₅ oxide", "nominal_atomic_percent": {"Al": 5.83, "Hf": 1.94, "La": 27.18, "O": 61.17, "Zr": 3.88}, "how_its_cells_were_made": "The learned potential PET-MAD-S 1.6 cooled 6 melts of about 103 atoms (starting temperature 3600 to 4000 K) at 79 to 87 K/ps, with its pressure corrected to DFT's, to 45% of their starting temperature, and then to 300 K in a few ps. VASP, in r²SCAN+rVV10 without spin, then relaxed each glass's atoms and volume at 0 K. Springs kept the hot anions from pairing. So fast a quench leaves more disorder than a real glass has, and the composition may really crystallise or unmix.", "cell": "Number 1 of 6. One cell's values scatter about the glass's.", "atoms_in_the_cell": {"Al": 6, "Hf": 2, "La": 28, "O": 63, "Zr": 4}, "structure": {"method": "A learned potential's quench, last relaxed in r²SCAN+rVV10 by our DFT code.", "cubic_cell_side_angstrom": 11.676, "positions_angstrom": {"Al": [[10.25, 3.51, 3.2], [9.92, 10.91, 8.69], [2.68, 3.1, 7.63], [0.9, 4.96, 3.97], [7.35, 9.16, 7.66], [11.4, 3.39, 6.25]], "Hf": [[1.91, 10.35, 3.86], [11.6, 10.61, 0.91]], "La": [[4.03, 5.66, 3.3], [9.22, 1.35, 0.28], [9.75, 5.03, 0.06], [10.45, 0.47, 3.87], [2.0, 6.55, 6.4], [4.8, 11.63, 2.33], [3.89, 2.47, 4.85], [9.75, 5.96, 7.8], [6.67, 4.23, 10.14], [5.64, 5.54, 6.69], [3.02, 5.45, 10.86], [10.37, 9.06, 6.12], [11.29, 7.34, 2.19], [6.55, 3.17, 2.1], [5.05, 8.99, 5.03], [8.2, 9.49, 2.63], [4.61, 8.23, 9.0], [6.76, 11.02, 10.79], [0.71, 8.12, 9.62], [7.75, 3.18, 5.5], [3.99, 2.17, 11.16], [0.53, 2.26, 9.91], [6.21, 7.0, 0.65], [8.93, 8.29, 10.59], [1.71, 11.19, 7.24], [8.06, 6.28, 3.75], [5.68, 1.13, 7.79], [1.61, 2.04, 1.99]], "O": [[1.53, 7.11, 0.16], [6.77, 9.19, 9.36], [9.97, 3.22, 10.05], [3.56, 9.54, 2.78], [1.86, 3.26, 0.07], [10.59, 2.36, 1.95], [11.63, 7.32, 7.26], [3.92, 6.87, 1.27], [10.63, 6.54, 10.0], [6.03, 7.94, 7.06], [5.07, 4.03, 0.09], [6.39, 10.68, 3.84], [5.12, 6.26, 10.09], [9.77, 11.16, 1.76], [10.67, 8.88, 0.39], [8.26, 1.34, 4.09], [6.25, 10.51, 6.77], [11.4, 10.01, 8.3], [4.17, 6.79, 5.29], [2.72, 9.71, 8.77], [7.48, 1.6, 9.74], [6.5, 7.94, 3.4], [9.03, 10.48, 4.69], [3.29, 4.37, 6.58], [3.02, 3.42, 9.32], [8.95, 6.8, 1.41], [10.94, 2.73, 4.67], [6.61, 3.54, 7.84], [0.31, 10.73, 5.22], [1.05, 9.16, 2.3], [8.05, 3.5, 0.36], [5.86, 1.4, 5.45], [1.95, 0.58, 9.4], [8.72, 7.93, 7.84], [8.76, 10.4, 7.42], [9.86, 7.94, 3.93], [7.27, 9.15, 0.51], [9.84, 3.55, 7.11], [4.34, 2.28, 2.38], [11.51, 0.65, 11.54], [11.23, 4.93, 2.82], [2.16, 3.8, 3.58], [2.73, 9.58, 5.59], [8.6, 4.02, 3.36], [8.04, 1.27, 6.93], [9.14, 10.75, 10.26], [3.42, 1.57, 7.06], [0.93, 2.77, 7.38], [4.74, 0.19, 9.87], [4.13, 9.27, 11.34], [5.62, 4.21, 4.67], [6.23, 5.45, 2.26], [2.93, 0.39, 3.94], [0.7, 11.61, 2.55], [1.64, 6.53, 3.83], [10.45, 0.92, 8.56], [6.61, 0.8, 0.99], [1.49, 9.82, 11.41], [2.53, 6.79, 8.86], [0.33, 4.93, 5.67], [3.06, 0.37, 0.59], [7.94, 5.58, 6.03], [7.97, 6.0, 10.52]], "Zr": [[8.97, 2.2, 8.49], [2.75, 8.54, 1.06], [7.46, 11.57, 5.37], [2.95, 10.89, 10.46]]}}, "density": {"method": "The volume that VASP's r²SCAN+rVV10 gave after the learned potential's quench.", "known_error": "It was 4% from the measured density (root mean square) in 45 oxide glasses and dense films.", "g_per_cm3": 6.03}, "thermal_conductivity": {"method": "Calculated by the harmonic theory of Allen and Feldman, in r²SCAN+rVV10 without spin, by our plane-wave PAW DFT code. That relaxed the cell's atoms again at its volume, to 0.003 eV/Å, and found its force constants by perturbation theory, at 500 eV and Γ. They were interpolated to 4×4×4 wavevectors, with the long-ranged forces of the Born charges. A mode's diffusivity sums its couplings to the others by the heat flux, and we gave that sum's delta function a Gaussian's standard deviation of 0.88 meV, which is four spacings of the lower half of the modes. The modes have Bose–Einstein statistics, and the structure is frozen at every temperature. Anharmonicity, the long free paths of sound waves, any electrons' heat and a film's interfaces are left out.", "known_error": "It usually reads low, and it failed its check on films. For about 55 bulk oxide glasses at room temperature, it gave a median 0.8 of the measured value, and 0.65 to 1.1 for eight in ten. About a quarter of those were measured as diffusivities, which we multiplied by our own heat capacities. For 19 oxide and nitride films the median was 0.8 too, but that range was 0.5 to 1.6, and it predicted the changes between one laboratory's films no better than assuming none. In–Zn and In–Ga–Zn oxides read 0.45 to 0.75, and no oxide of Hf or Zr could be checked. Other temperatures are nearly unchecked, and the cold values can be much lower still, as Si₃N₄'s was at 100 K.", "cautions": ["Some of these results are doubtful; see the notes after them."], "at_300_k_w_per_m_k": 0.739, "along_x_y_and_z_at_300_k_w_per_m_k": [0.713, 0.764, 0.739], "by_temperature_w_per_m_k": {"100 K": 0.414, "150 K": 0.551, "200 K": 0.641, "250 K": 0.7, "300 K": 0.739, "400 K": 0.785, "500 K": 0.809, "600 K": 0.823}, "notes_on_the_results": {"cautions": ["In this cell, some interpolated modes away from Γ are imaginary, and are left out."]}}, "dielectric_response": {"method": "Perturbation theory in r²SCAN+rVV10 by our DFT code, on a shifted 2×2×2 mesh, with the ions' part from the harmonic modes at Γ. One soft mode can dominate that part in a cell.", "known_error": "These weren't themselves checked against measurements. In 356 oxide cells both constants were a median 2% above those of a method in VASP, whose static constant erred by about 25% against measured oxides. That one was 1.6 to 1.8 times too high for five of nine films with much La or Zr, and only 0.4 to 0.6 of the four highest measured constants, those of Nb₂O₅, SrTa₂O₆, LaLuO₃ and a bismuth borate.", "electronic_dielectric_constant": 4.14, "static_dielectric_constant": 31.1, "mean_born_charges_e": {"Al": 2.74, "Hf": 4.74, "La": 4.06, "O": -2.52, "Zr": 4.89}}, "run_times": ["r²SCAN+rVV10 relaxation, perturbation theory with a field and Allen–Feldman sums in our DFT code (103 atoms): 806 s on 16 vCPUs (AMD EPYC)."]}